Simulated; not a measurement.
{"formula": "LuIr", "space_group": "Pm-3m", "property": "a structure, formation energy and energy above competing phases from up to four learned potentials", "method": {"name": "a look by learned potentials, starting from the crystal as relaxed in r²SCAN", "program": "UPET 0.3.1; MACE 0.3.16; ASE 3.30", "run_in": "the learned potential PET-MAD", "as_run": ["Learned potentials relaxed the crystal again, with its symmetry kept, so the structure and all values here come from their relaxations and not from DFT's. They give no moments and no gap. This is PET-MAD's structure."], "in_general": "Up to four learned potentials, and not DFT, relax the crystal, its elements and its likeliest competing phases: PET-MAD 1.6 and PET-OMATPES, which learned r²SCAN, and PET-OMat and MACE-MPA-0, which learned PBE. The first that suits it gives the values. None has dispersion or tells magnetic orders apart. For nine in ten dense, nonmagnetic crystals, volume was within 1% of r²SCAN's, and energy above competing phases within 25 meV per atom. ASE relaxes each structure, and our own scripts compare their energies. A gas is taken as a solid, with a fixed correction to r²SCAN's gas in the potentials that learned that functional."}, "notes": ["potential | learned from | space group | volume (Å³ per atom) | formation energy (eV per atom) | height above the lowest mixture (meV per atom)", "Fixed settings of the potentials' relaxations of a crystal and its competing phases, unless a run says otherwise: BFGS moves the atoms and the cell together, in steps of up to 0.15 Å, until the forces are under 0.003 eV/Å or ten energies in a row lie within 0.04 meV per atom. It stops after 300 steps, or fewer in a cell of over 20 atoms, and has then settled only if its energy moved by under 2 meV per atom in the last fifth of those steps."], "values": {"volume_in_a_learned_potential_at_its_own_relaxed_structure_in_Å³_per_atom": 18.47, "formation_energy_in_a_learned_potential_at_its_own_relaxed_structures_in_eV_per_atom": -0.984, "energy_above_competing_phases_in_a_learned_potential_at_its_own_relaxed_structures_in_meV_per_atom": -98}, "structure": {"cell": {"a": 3.335}, "sites": [["Lu", "1a", 0, 0, 0], ["Ir", "1b", 0.5, 0.5, 0.5]], "relaxed_in": "r²SCAN", "starting_structure": "a measured one from the Crystallography Open Database"}, "notes_on_the_results": {"notes": ["Learned potentials relaxed the crystal again, with its symmetry kept, so the structure and all values here come from their relaxations and not from DFT's. They give no moments and no gap. This is PET-MAD's structure.", "Relaxed LuIr: space group Pm-3m, 2 atoms in the primitive cell, 18.47 Å³ per atom, 16.51 g/cm³", "{\"group\": \"Pm-3m\", \"cell\": {\"a\": 3.33}, \"sites\": [[\"Lu\", \"1a\", 0, 0, 0], [\"Ir\", \"1b\", 0.5, 0.5, 0.5]]}", "Neighbours: Lu has 8 Ir at 2.88 Å and 6 Lu at 3.33 Å. Ir has 8 Lu at 2.88 Å and 6 Ir at 3.33 Å.", "PET-MAD | r²SCAN | Pm-3m | 18.47 | −0.984 | −98", "PET-OMATPES | r²SCAN | Pm-3m | 18.45 | −1.118 | −142", "PET-OMat | PBE | Pm-3m | 18.85 | −0.967 | −87", "MACE-MPA-0 | PBE | Pm-3m | 18.88 | −0.972 | −86", "Each potential's energies are on its own scale. It relaxed the elements too, and the listed phases that were likeliest to compete: 7 compounds of other formulas. In PET-MAD the energy above these competing phases is −98 meV per atom, which is the height above the mixture.", "In PET-MAD, the lowest mixture is 57% Lu₅Ir₃ (structure by analogy, space group P4/ncc) and 43% LuIr₂ (from the Materials Project, space group Fd-3m), by atoms. In PET-OMATPES, it is 75% Lu₅Ir₄ (structure by analogy, space group Pnma) and 25% LuIr₂ (from OQMD, space group P6_3/mmc), by atoms. In PET-OMat and MACE-MPA-0, it is 57% Lu₅Ir₃ (structure by analogy, space group P4/ncc) and 43% LuIr₂ (from OQMD, space group P6_3/mmc), by atoms.", "The two that learned r²SCAN differ by over 40 meV per atom in a height, although their atoms are arranged alike, so at least one of them is far off here.", "Relaxing the crystal took 2 steps in PET-MAD, 2 steps in PET-OMATPES (from PET-MAD's result), 2 steps in PET-OMat and 2 steps in MACE-MPA-0."]}, "run_times": {"this_calculation": ["The learned potentials MACE-MPA-0, PET-MAD, PET-OMat and PET-OMATPES, relaxation in each, 12 runs: from 15 s (2 atoms) to 47 s (36 atoms) on 4 vCPUs (AMD EPYC), summing to 5.7 min."]}}